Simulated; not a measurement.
{"formula": "HfZrFe2", "space_group": "P4/mmm", "property": "magnetic ordering temperature, exchange couplings and magnons", "method": {"name": "r²SCAN linear response, with a classical Monte Carlo", "program": "The DFT code and UppASD 6.0.2"}, "notes": ["The spins are turned slightly, with all the electrons free to relax, and the energy is mapped on E = −Σ J e·e over pairs of unit vectors, so a positive J favours parallel spins.", "The Curie–Weiss temperature is much rougher than an ordering temperature, and can have the wrong sign where couplings compete.", "A coupling's neighbours are the number of such pairs that an atom of its first site has, on average.", "The values leave out spin–orbit coupling.", "The remaining notes are on the crystal's structure and ground state.", "r²SCAN puts the magnetic metals Cr, Fe and Co too low in energy beside many of their compounds, so one that has been made can seem unstable, most of all where that element is among its competing phases.", "r²SCAN can give a metal moments that are too large, or that the real one lacks, and can choose the wrong order."], "caution": "Some of these results are doubtful; see the notes after them.", "structure": {"cell": {"a": 3.173, "c": 6.262}, "sites": [["Hf", "1a", 0, 0, 0], ["Zr", "1b", 0, 0, 0.5], ["Fe", "2h", 0.5, 0.5, 0.2476]], "relaxed_in": "r²SCAN", "starting_structure": "a calculated one from the Alexandria database"}, "values": {"neel_temperature_K": 509, "mean_field_temperature_K": 601, "curie_weiss_temperature_K": 231, "model_keeps_the_order": true, "magnon_bandwidth_meV": 388, "fastest_magnon_speed_km_per_s": 74, "slowest_magnon_speed_km_per_s": 39, "mean_spins_by_hirshfeld_partitioning_μB": {"Fe": 1.17}, "chief_couplings": [{"pair": "Fe–Fe", "distance_Å": 3.1, "neighbours": 1, "spins": "opposed", "J_meV": 7.3}, {"pair": "Fe–Fe", "distance_Å": 3.17, "neighbours": 4, "spins": "parallel", "J_meV": 19.2}, {"pair": "Fe–Fe", "distance_Å": 3.17, "neighbours": 1, "spins": "opposed", "J_meV": 9.1}, {"pair": "Fe–Fe", "distance_Å": 4.44, "neighbours": 4, "spins": "opposed", "J_meV": -3.5}, {"pair": "Fe–Fe", "distance_Å": 4.48, "neighbours": 4, "spins": "opposed", "J_meV": -3.4}, {"pair": "Fe–Fe", "distance_Å": 4.48, "neighbours": 4, "spins": "parallel", "J_meV": -1.9}, {"pair": "Fe–Fe", "distance_Å": 5.45, "neighbours": 4, "spins": "opposed", "J_meV": -4.5}, {"pair": "Fe–Fe", "distance_Å": 5.49, "neighbours": 4, "spins": "opposed", "J_meV": -4.4}, {"pair": "Fe–Fe", "distance_Å": 6.35, "neighbours": 4, "spins": "parallel", "J_meV": 7.9}]}, "ground_state": {"method": "r²SCAN", "program": "dft", "energy_above_hull_meV_per_atom": 116, "magnetic_order": "antiferromagnetic"}, "notes_on_the_results": {"notes": ["In this calculation it is a metal. The spins of Fe are given the atoms' own moments, by Hirshfeld's partitioning, since the DFT code's figure for the moment that turns with each is much smaller, or of the other sign. The magnons depend on that choice, and are rough.", "All of one atom's couplings add up to: Fe +155 meV. In such a sum each counts as positive where it favours this order. The model fades them out between 12 and 24 Å, and each sum is of the faded ones, though the chief couplings are given whole. In the model, parallel spins lie 48 meV per spin above this order, with the structure held.", "In the model this order is stable against every small turn, so no spiral, canting or other order lies lower.", "Moments this small change their size as they turn, which the model leaves out, so the temperatures may be wrong by a factor of two or more.", "The magnons are from linear spin-wave theory without anisotropy. The higher magnons would be broadened by the electrons' spin flips. The model holds these small moments at a fixed size, so its magnons may be far off.", "The response is on a k-mesh of 1,600 points, with a smearing of 0.1 eV.", "A metal's distant couplings converge slowly. In our test on 142 metals of up to 16 atoms, by the force theorem, a k-mesh 1.5 times as fine, with the couplings faded out by 36 Å, changed the mean-field temperature by a median 1%. It changed those stiffnesses and magnon speeds that we would give as values by a median 3%, and one in ten by over 14%, and it reversed the order's stability against small turns in 9 of the metals."]}, "run_times": {"this_property": ["r²SCAN single point (4 atoms, 216 k-points, spin-polarised, light settings): 8 s on 4 vCPUs (Intel Xeon).", "r²SCAN single point with exchange couplings (4 atoms, 1,600 k-points, spin-polarised): 23 min on 4 vCPUs (Intel Xeon).", "UppASD, classical Heisenberg Monte Carlo temperature scan with the model's ground state and spin waves (2 spins and 1,846 couplings per cell, supercells of some thousands of spins): 6.3 min on 4 vCPUs (AMD EPYC).", "Together these used 2.0 vCPU-hours."]}}